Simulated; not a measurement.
{"what": "Modifying a surface, as before an etch: added S, on bare Ag(111)", "coverage": "6 S atoms in the cell, which is 6.9 per nm², or 1/2 for each (1×1) cell of the unreconstructed face", "series": "The coverage changes, through 1, 3, 4, 6, 9 and 12 in the cell.", "method": "Plane-wave PAW DFT in our DFT code, with a smooth cutoff centred on 570 eV, a shifted 4×4 mesh, a dipole correction, and Gaussian smearing of 0.2 eV, extrapolated to zero. Slabs and gases were relaxed in r²SCAN+rVV10. RPBE and rev-vdW-DF2 are single points on the r²SCAN+rVV10 structures and lattice, and of those only rev-vdW-DF2 has dispersion. The cell keeps the untreated lattice, so a modified layer can be strained. Energies have no zero-point, thermal or spin–orbit terms, and none is a barrier. Each slab's energy had a search for lower electronic states, spin-polarised ones included. Each gas is the lowest of a few shapes, in each functional's own lowest spin, which needn't be the measured ground state.", "starting_surface": "Ag₆₀, over 86.3 Å². The slab was cut from the bulk crystal, with 5 atomic layers. The lowest 2 are held at the bulk's places.", "search": "Basin hopping with short anneals, on the learned potentials PET-MAD-XS and PET-MAD-S (1.6), which have no spin, tried 10,690 structures, with the added atoms on the surface, in its bonds and beneath it. From the lowest, 400 more were tried on another learned potential. The lowest structures on like materials, at a lower coverage (repeated at other sites) and with other added elements were also tried here, first on a learned potential. The surface's own atoms could move, but none was added or lost. A structure didn't count if a molecule had come off, if two like added atoms had bonded, if one lay among the held atoms, or if it stood over 6 Å above the starting top. DFT calculated 20 of them and relaxed 8, with PET-MAD-S choosing the optimiser's steps. DFT ranked them without spin, apart from the few that had a search for lower states. The lowest in this cell needn't be the real surface's form, nor one that it can reach.", "known_errors": "This kind's check against measurements passed for structures, and missed for energies and levels. In r²SCAN+rVV10, 25 bond lengths of adatoms on metals, Si and Ge were off by a mean 1.3% (0.03 Å), and the commonest site was right in all 30 layers, though for I on Ni(100) the lowest structure was a rebuilt one, and not the measured overlayer. It overbound H, O, Cl and I on metals by a mean 12% of the bond to the free atom (0.41 eV in 14 cases, against a mark of 8%), and by 28% in the four with a halogen. On those 14, rev-vdW-DF2 erred by 12% and RPBE by 5%. They take the lowest calculated coverage, which can be below the measured one. In r²SCAN+rVV10, eight changes of a work function, ionisation energy or electron affinity were off by a mean 38% (0.51 eV, against a mark of 25%), and 11 of 12 measured signs were right. The largest error was 87% (2.6 eV), for O on diamond, where the search found a rebuilt layer that the real surface needn't have. Against nine measured enthalpies of reactions among main-group gases, the bare electronic energies were off by a mean 2% (0.16 eV) in r²SCAN+rVV10, 8% in RPBE, 5% in rev-vdW-DF2 and 2% in HSE06. Against four of tungsten's fluorides, which also lack spin–orbit coupling, r²SCAN+rVV10 overbound by a mean 7% (0.9 eV). Removal energies haven't been checked against measurements, and aren't etch rates. They can jump by several eV between coverages, with how well the hole heals. Of about 1,600 whose remaining atoms another calculation also reached, a fifth were over 10% lower with the rest in its lowest known form. RPBE's removal energies can be far below the others'. In one test each on Si, TiN and HfO₂, relaxing the slabs in RPBE at its own volume raised them by 1, 5 and 19% (up to 0.65 eV), which closed under a fifth of that difference. A second search, twice as hard and from another seed, ended over 0.05 eV a cell above or below the first in 3 of 78 plain overlayers, and in 33 of 76 rebuilt layers. Those 33 differed by a median 3% of the mean reaction energy (0.04 eV), and four by over 10%. On the same structures and one k-point, VASP differed from our DFT code by a mean 0.7% in both 173 reaction energies (0.01 eV) and 100 removal energies (0.03 eV). Lower structures can still have been missed. A rebuilt layer's shift of levels depends on the structure that its search ended in, which all the methods share. In 76 such layers a second search moved it by a mean 22% (0.24 eV) in r²SCAN+rVV10, and by up to 2 eV, with a change of sign. It moved 78 plain overlayers' shifts by a mean 4%, and seven of those by 0.05 to 0.5 eV. ", "lowest_structure_in_r²SCAN+rVV10": "Back bonds broken in the cell: 19. Added atoms that lie beneath a neighbour: 0. Atoms other than H, N, O, S and halogens that lie over 1.2 Å from the starting places that they best match: 3 Ag (up to 5.2 Å; 3 lifted by over 1.5 Å, and at most 2.5). New bonds among the surface's own atoms: 3 Ag–Ag.", "reaction_energies_eV (negative is downhill)": [{"reaction": "1/2 S₂(g) → S(surface)", "mean_from_the_starting_surface": {"r²SCAN+rVV10": -1.34, "RPBE": -0.75, "rev-vdW-DF2": -1.16}, "methods_on_its_sign": "they agree", "mean_from_4_to_6_in_the_cell": {"r²SCAN+rVV10": -1.24, "RPBE": -0.74, "rev-vdW-DF2": -1.09}}, {"reaction": "S(g) → S(surface)", "mean_from_the_starting_surface": {"r²SCAN+rVV10": -3.77, "RPBE": -3.09, "rev-vdW-DF2": -3.63}, "methods_on_its_sign": "they agree"}, {"reaction": "H₂S(g) → S(surface) + H₂(g)", "mean_from_the_starting_surface": {"r²SCAN+rVV10": -0.52, "RPBE": 0.02, "rev-vdW-DF2": -0.4}, "methods_on_its_sign": "too near zero to tell"}], "taking_off_an_atom": {"about": "The energy to take one atom of the surface into the gas, alone or with ligands from within 5 Å. PET-MAD-S ranked up to 12 unlike atoms that have enough within that reach, mostly with only their own and the nearest others, and DFT relaxed what the easiest of those left behind. That had no further search, so each value is an upper bound on its reaction's energy in this cell. A lone atom was taken from a modified site. Bonds and moves are net changes, since a like atom can drop into the hole. Only these products were tried.", "from_this_surface": [{"leaves_as": "Ag(g)", "its_unpaired_electrons_in_r²SCAN+rVV10": 1, "energy_eV": {"r²SCAN+rVV10": 3.19, "RPBE": 2.09, "rev-vdW-DF2": 2.77}, "methods_on_the_sign": "they agree", "bonds_cut": {"Ag–Ag": 3, "Ag–S": 2}, "net_bonds_gained_by_the_rest": {"Ag–S": 1}, "atoms_tried": 12, "largest_move_of_the_rest_Å": 0.32}], "from_the_starting_surface": [{"leaves_as": "Ag(g)", "its_unpaired_electrons_in_r²SCAN+rVV10": 1, "energy_eV": {"r²SCAN+rVV10": 3.88, "RPBE": 2.57, "rev-vdW-DF2": 3.41}, "methods_on_the_sign": "they agree", "bonds_cut": {"Ag–Ag": 9}, "atoms_tried": 1, "largest_move_of_the_rest_Å": 0.06}]}, "the_modified_layer": {"about": "All in r²SCAN+rVV10, as means over each group. For the surface's own atoms, two numbers are the values before and after the modification. Bonds are judged by distance. A back bond joins two of the starting surface's atoms, other than H and terminal groups, and counts as broken once it's 25% longer or another atom has gone into it. ICOHP (more negative for a stronger covalent bond, and not a bond energy) and the bond order ICOBI come from our DFT code's own, still provisional projection, and compare only between bonds of the same elements. Bader's charges are left out where their basins are in doubt. Löwdin's depend on the projection, and show only trends.", "added_atoms": [{"atoms": "3 S, bonded to 7 Ag", "height_over_those_Å": 0.75, "Bader_charge_e": -0.66, "Löwdin_charge_e": -0.8, "S–Ag": {"length_Å": 2.712, "range_Å": [2.51, 2.95], "ICOHP_eV": -0.9, "ICOBI": 0.15}}, {"atoms": "1 S, bonded to 5 Ag", "height_over_those_Å": 1.08, "Bader_charge_e": -0.72, "Löwdin_charge_e": -0.82, "S–Ag": {"length_Å": 2.548, "range_Å": [2.37, 2.79], "ICOHP_eV": -1.54, "ICOBI": 0.26}}, {"atoms": "1 S, bonded to 4 Ag", "height_over_those_Å": 1.01, "Bader_charge_e": -0.65, "Löwdin_charge_e": -0.74, "S–Ag": {"length_Å": 2.567, "range_Å": [2.37, 2.8], "ICOHP_eV": -1.58, "ICOBI": 0.3}}, {"atoms": "1 S, bonded to 3 Ag", "height_over_those_Å": 0.68, "Bader_charge_e": -0.62, "Löwdin_charge_e": -0.72, "S–Ag": {"length_Å": 2.44, "range_Å": [2.36, 2.59], "ICOHP_eV": -2.05, "ICOBI": 0.38}}], "lowest_and_highest_added_atom_over_the_starting_top_Å": [-0.23, 2.36], "mean_distance_to_the_nearest_like_added_atom_Å": {"S": 3.71}, "the_surface's_atoms": [{"atoms": "9 Ag, bonded to 1 S of the added atoms", "rise_Å": 0.02, "Bader_charge_e": [0.01, 0.13], "change_of_Löwdin_charge_e": 0.17, "back_bonds_an_atom": {"before": 11.0, "kept": 10.2, "broken": 0.8, "new": {"Ag": 0.1}}, "kept_back_bonds": {"to": "Ag", "length_Å": [2.88, 2.897], "ICOHP_eV": [-0.6, -0.57], "ICOBI": [0.088, 0.082]}}, {"atoms": "3 Ag, bonded to 2 S of the added atoms", "rise_Å": -0.03, "Bader_charge_e": [-0.02, 0.18], "change_of_Löwdin_charge_e": 0.26, "back_bonds_an_atom": {"before": 9.0, "kept": 8.7, "broken": 0.3, "new": {"Ag": 0.3}}, "kept_back_bonds": {"to": "Ag", "length_Å": [2.881, 2.878], "ICOHP_eV": [-0.62, -0.59], "ICOBI": [0.099, 0.089]}}, {"atoms": "3 lifted Ag, bonded to 2 S of the added atoms", "rise_Å": 2.45, "Bader_charge_e": [-0.02, 0.35], "change_of_Löwdin_charge_e": 0.4, "back_bonds_an_atom": {"before": 9.0, "kept": 1.7, "broken": 7.3, "new": {"Ag": 1.3}}, "kept_back_bonds": {"to": "Ag", "length_Å": [2.883, 3.027], "ICOHP_eV": [-0.67, -0.34], "ICOBI": [0.109, 0.052]}}, {"atoms": "4 Ag, bonded to 3 S of the added atoms", "rise_Å": 0.17, "Bader_charge_e": [-0.01, 0.29], "change_of_Löwdin_charge_e": 0.33, "back_bonds_an_atom": {"before": 9.8, "kept": 7.8, "broken": 2.0}, "kept_back_bonds": {"to": "Ag", "length_Å": [2.881, 2.983], "ICOHP_eV": [-0.61, -0.46], "ICOBI": [0.093, 0.071]}}], "broken_back_bonds_in_the_cell": 19}, "levels_eV": {"work_function_before_and_after": {"r²SCAN+rVV10": [4.5, 4.96], "RPBE": [4.26, 4.72], "rev-vdW-DF2": [4.74, 5.1]}, "its_change": {"r²SCAN+rVV10": 0.45, "RPBE": 0.46, "rev-vdW-DF2": 0.36}}, "other_structures": {"others_that_r²SCAN+rVV10_relaxed_to_within_0.01_to_0.2_eV_a_cell": 3, "some_with_other_sites_or_bonds (which needn't be the next lowest)": [{"r²SCAN+rVV10_energy_above_this_one_eV_a_cell": 0.0, "added_atoms": "3 S bonded to 5 Ag; 3 S bonded to 7 Ag. Broken bonds of the surface's own: 19. New ones: 2."}]}, "structure": {"about": "Relaxed in r²SCAN+rVV10, in Cartesian Å, and without its 36 deepest atoms.", "cell": [[9.985, 0.0, 0.0], [-4.993, 8.648, 0.0], [0.0, 0.0, 29.0]], "added": ["S 9.62 0.28 13.75", "S 2.61 4.03 13.64", "S -1.67 5.98 13.49", "S 1.85 8.16 11.25", "S 6.83 3.11 11.24", "S 3.77 1.35 11.16"], "others": ["Ag 0.48 5.04 13.84", "Ag 1.21 2.05 13.84", "Ag -3.52 7.45 13.83", "Ag -0.73 7.36 11.59", "Ag 4.26 4.17 11.54", "Ag 9.01 1.47 11.54", "Ag 4.23 7.15 11.54", "Ag 1.76 5.66 11.44", "Ag -3.33 5.78 11.42", "Ag -0.82 4.37 11.38", "Ag 1.58 0.02 11.35", "Ag 1.60 2.91 11.28", "Ag 5.83 1.43 9.25", "Ag 3.38 5.70 9.10", "Ag 3.33 8.62 9.07", "Ag 5.84 4.33 9.07", "Ag -1.65 2.89 9.06", "Ag 5.80 7.19 9.06", "Ag 0.83 7.18 9.05", "Ag -1.65 5.81 9.04", "Ag 0.75 1.44 9.01", "Ag -1.68 8.62 9.01", "Ag 0.82 4.34 9.01", "Ag 3.32 2.87 9.01"]}, "run_times": ["r²SCAN+rVV10 relaxation of the starting surface in our DFT code, with other functionals' single points (60 atoms): 1,035 s on 16 vCPUs (AMD EPYC).", "r²SCAN+rVV10 relaxations of a gas in our DFT code, with other functionals' single points, 5 runs (1 to 3 atoms): 29 to 671 s each on 8 vCPUs (AMD EPYC).", "relaxations with the treatment undone, on the learned potential PET-MAD-S (1.6): 21 s on 32 vCPUs (AMD EPYC).", "r²SCAN+rVV10 relaxations of the surfaces that products leave behind, in our DFT code, with other functionals' single points, 2 runs (59 to 65 atoms): 558 to 816 s each on 32 vCPUs (AMD EPYC).", "basin hopping on the learned potentials PET-MAD-XS and PET-MAD-S (1.6), 2 runs (66 atoms): 783 to 784 s each on 16 vCPUs (AMD EPYC, Intel Xeon).", "random changes to structures, with no calculation, 2 runs: 5 s each on 4 vCPUs (AMD EPYC).", "relaxations with a learned potential, and not DFT, 5 runs (66 atoms): 1 to 30 s each on one shared H100.", "r²SCAN+rVV10 relaxations of a coverage's candidates in our DFT code, with other functionals' single points (66 atoms): 2,255 s on 32 vCPUs (AMD EPYC)."]}